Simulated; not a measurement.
{"formula": "KTlIn2Te4", "space_group": "I422", "property": "orbital make-up of the electronic states", "method": {"name": "r²SCAN+rVV10, with Löwdin's projections of the states", "program": "our DFT code", "known_error": "In our tests on 61 crystals, our DFT code and VASP agreed within 0.05 eV on a centre and 1 point on a share nine times in ten, but another choice of orbitals often changes a share by 10 to 60% of itself, and typically moves a centre by 0.1 eV, or by 0.3 for an early metal's d and 0.7 for a metal's p."}, "notes": ["Our DFT code projects the states on free atoms' orbitals, made orthogonal by Löwdin's method, and our own script averages over energy, so counts and shares are approximate.", "A shell's centre is the mean energy of the middle 80% of its filled states, over all its element's atoms, and its marks are the means around their 10% and 90% points. Its count includes its share of the bonds, so a formally empty shell has one too.", "Energies are from the valence-band top, and states are counted down to −17 eV. A shell may have gaps between its marks, so its centre is a mean and needn't be a level. Weight in a distant band can pull a mark far out, and the centre too.", "The shares of the highest filled and the lowest empty state are means over any states that are degenerate with them. Those within 0.3 eV can differ, since a flatter band nearby can outweigh that state.", "The rest of the states lies in shells that aren't named, such as most elements' outer s, or in no orbital, as between the atoms. Most metals' empty p shells aren't projected on, so their neighbours' counts and shares take in part of that weight.", "These states are calculated without spin–orbit coupling, which would split In 5p, Te 5p and Tl 6p.", "The remaining notes are on the crystal's structure and ground state.", "The gap in r²SCAN+rVV10 is typically 20 to 30% too narrow, by our tests.", "With spin–orbit coupling a gap in r²SCAN+rVV10 is usually too narrow, so it needn't be nearer the real one than the gap without."], "structure": {"cell": {"a": 8.533, "c": 7.273}, "sites": [["K", "2a", 0, 0, 0], ["Tl", "2b", 0, 0, 0.5], ["In", "4c", 0, 0.5, 0], ["Te", "8j", 0.3207, 0.8207, 0.25]], "relaxed_in": "r²SCAN+rVV10", "starting_structure": "a calculated one from the Open Quantum Materials Database"}, "values": {"filled_shells": {"K 3p": {"electrons_per_atom": 6.0, "centre_eV": -13.63, "lower_mark_eV": -13.7, "upper_mark_eV": -13.6}, "Tl 6s": {"electrons_per_atom": 1.9, "centre_eV": -4.58, "lower_mark_eV": -5.6, "upper_mark_eV": -0.8}, "Tl 6p": {"electrons_per_atom": 1.1, "centre_eV": null, "lower_mark_eV": null, "upper_mark_eV": -0.8}, "In 5s": {"electrons_per_atom": 1.1, "centre_eV": -5.38, "lower_mark_eV": -10.8, "upper_mark_eV": -3.2}, "In 5p": {"electrons_per_atom": 1.7, "centre_eV": null, "lower_mark_eV": null, "upper_mark_eV": -1.0}, "Te 5s": {"electrons_per_atom": 1.7, "centre_eV": -10.23, "lower_mark_eV": -11.1, "upper_mark_eV": -6.8}, "Te 5p": {"electrons_per_atom": 4.5, "centre_eV": -1.6, "lower_mark_eV": -4.3, "upper_mark_eV": -0.4}}, "shares_within_0.3_eV_of_the_valence_band_top_percent": {"Te 5p": 94, "In 5p": 2, "Tl 6s": 2, "Tl 6p": 1, "Te 5s": 1, "the rest": 2}, "shares_within_0.3_eV_of_the_conduction_band_bottom_percent": {"In 5s": 39, "Te 5p": 38, "Tl 6p": 8, "In 5p": 6, "Te 5s": 4, "the rest": 5}, "shares_of_the_highest_filled_state_percent": {"Te 5p": 97, "Tl 6p": 1, "In 5p": 1, "the rest": 1}, "shares_of_the_lowest_empty_state_percent": {"In 5s": 42, "Te 5p": 37, "Tl 6p": 10, "Te 5s": 4, "In 5p": 3, "the rest": 4}}, "ground_state": {"method": "r²SCAN+rVV10", "program": "our DFT code", "energy_above_hull_meV_per_atom": 0, "magnetic_order": "none"}, "notes_on_the_results": {"notes": ["Part of Tl 6p lies far down, among the s bands, which pull its lower mark down to −10.5 eV, and can pull its centre too, which comes out at −2.96 eV, so neither is given as a value.", "Part of In 5p lies far down, among the s bands, which pull its lower mark down to −10.5 eV, and can pull its centre too, which comes out at −4.18 eV, so neither is given as a value.", "The highest energy at which K 3p holds most of the states is −13.55 eV, and the next band begins 2.05 eV above that."]}, "run_times": {"this_property": ["Our DFT code, r²SCAN+rVV10 single point with density of states (8 atoms, 5×5×5 k-mesh, 10×10×10 k-mesh for the density of states): 19 s on 16 vCPUs (AMD EPYC)."]}}